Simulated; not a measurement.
{"formula": "CaCu2F8", "space_group": "I422", "property": "spin–orbit splittings at the band edges", "method": {"name": "r²SCAN with spin–orbit coupling", "program": "dft", "known_error": "In our tests on 11 semiconductors with no atom heavier than tellurium, r²SCAN's split-off energies were typically 5% under the measured ones (in Carrier and Wei, arXiv:cond-mat/0403409), while its gaps are usually too narrow, and its spin splittings have had only one test against measurement (Sakano et al., arXiv:1205.3005)."}, "notes": ["The bands, and so the gap, were made self-consistent with spin–orbit coupling, with no atom moved.", "Coordinates of k are in the reciprocal axes of the conventional cell.", "The remaining notes are on the crystal's structure and ground state.", "In our tests on oxides and fluorides of Cu or Ag that is beyond divalent, the gap in r²SCAN was typically 45 to 65% narrower than HSE06's, which may itself be too wide."], "structure": {"cell": {"a": 5.329, "c": 10.214}, "sites": [["Ca", "2a", 0, 0, 0], ["Cu", "4d", 0, 0.5, 0.25], ["F", "16k", 0.1606, 0.327, 0.8698]], "relaxed_in": "r²SCAN", "starting_structure": "a calculated one from the Materials Project"}, "values": {"r²SCAN_gap_without_the_coupling_eV": 1.76, "r²SCAN_gap_with_the_coupling_eV": 1.75, "valence_top_at": "near k = (0.02, 0, 0.98)", "conduction_bottom_at": "zone-boundary point k = (0.5, 0.5, 0)", "valence_spin_splitting_meV": 1, "valence_spin_splitting_coefficient_α_eV_Å": "under 0.05", "conduction_spin_splitting_meV": 0, "conduction_spin_splitting_coefficient_α_eV_Å": "under 0.05"}, "ground_state": {"method": "r²SCAN", "program": "dft", "energy_above_hull_meV_per_atom": 75, "magnetic_order": "none"}, "notes_on_the_results": {"notes": ["Without the coupling, neither edge is a threefold level that lies clear of the other bands, so no split-off energy is given.", "Spins at the valence edge: the band's two branches lie 1.2 meV apart. The edge lies 0.028 Å⁻¹ from the zone-boundary point k = (0, 0, 1), where time reversal makes them meet, and under 1 meV higher than the band there. Near that point they have no splitting that is linear in k, or one with a coefficient under 0.05 eV Å. The fit gives about 0.024, which is too small to be resolved here.", "Spins at the conduction edge: the band's two branches lie within 1 meV of each other. Near the zone-boundary point k = (0.5, 0.5, 0) they have no splitting that is linear in k, or one with a coefficient under 0.05 eV Å."]}, "run_times": {"this_property": ["r²SCAN+SOC single point with band energies (11 atoms, 75 k-points, with a search for the band edges over many further k-points): 19 s on 16 vCPUs (AMD EPYC)."]}}